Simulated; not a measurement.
{"formula": "AgAl11O17", "space_group": "Cmcm", "property": "Bader charges", "method": {"name": "r²SCAN, with Bader's analysis of the density", "program": "our DFT code", "known_error": "In our tests on over 100 crystals, our DFT code's and VASP's mean charges of an element differed by 0.01 e in the median, and by about 0.3 e at most, in perchlorates, where our DFT code's match a calculation with all the electrons."}, "notes": ["Sites are numbered by element in the order of the structure's list, and are given only where an element's atoms differ by 0.05 e or more.", "A Bader charge is not an oxidation state: in a salt it's usually smaller, and in an alloy it also counts how the atoms share the space.", "Our own script averages the atoms' charges, and gives any maximum of the density on a bond between two like atoms of a non-metal or metalloid to those atoms.", "The remaining notes are on the crystal's structure and ground state.", "r²SCAN puts Cu's and Ag's filled d levels too high, so such a compound's gap is typically 0.8 to 1.5 eV too narrow, and can close."], "structure": {"cell": {"a": 5.593, "b": 9.699, "c": 22.574}, "sites": [["Ag", "4c", 0, 0.2796, 0.25], ["Al", "4a", 0, 0, 0], ["Al", "8f", 0, 0.1674, 0.1061], ["Al", "8f", 0, 0.3332, 0.6756], ["Al", "8f", 0, 0.3331, 0.5248], ["Al", "16h", 0.2485, 0.4167, 0.1072], ["O", "4c", 0, 0.675, 0.25], ["O", "8f", 0, 0.0007, 0.1413], ["O", "8f", 0, 0.1572, 0.5502], ["O", "8f", 0, 0.3335, 0.0554], ["O", "8f", 0, 0.4987, 0.1451], ["O", "16h", 0.2352, 0.0792, 0.0496], ["O", "16h", 0.244, 0.2514, 0.1461]], "relaxed_in": "r²SCAN", "starting_structure": "a calculated one from the Materials Project"}, "values": {"mean_charges_e": {"Ag": 0.74, "Al": 2.58, "O": -1.71}, "charges_of_unlike_sites_e": {"O1": -1.67, "O2": -1.71, "O3": -1.73, "O4": -1.73, "O5": -1.71, "O6": -1.73, "O7": -1.69}, "mean_basin_volumes_Å3": {"Ag": 24.7, "Al": 3.3, "O": 14.1}}, "ground_state": {"method": "r²SCAN", "program": "our DFT code", "energy_above_hull_meV_per_atom": 44, "magnetic_order": "none"}, "run_times": {"this_property": ["Our DFT code, r²SCAN single point with Bader charges (58 atoms, 96 k-points): 54 s on 16 vCPUs (Intel Xeon)."]}}